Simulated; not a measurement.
{"formula": "RhSbP", "space_group": "P2_1/c", "property": "Seebeck coefficient against doping and temperature", "of": {"carriers": "electrons"}, "method": {"name": "Boltzmann equation at a constant relaxation time, on r²SCAN's bands with spin–orbit coupling", "program": "The DFT code and BoltzTraP2 26.3.1", "known_error": "In our tests on 18 doped crystals with gaps under 1 eV in r²SCAN, it missed 76 measured coefficients by 24 μV/K in the median, and nine in ten by under 100."}, "notes": ["BoltzTraP2 interpolated the bands from 574 k-points that symmetry leaves distinct, and misses further points near the edges by about 1 meV.", "The undoped values hang on the gap, and the coefficient above all on the assumption that electrons and holes have the same relaxation time. At 300 K they hold only for a perfect crystal, since a real one's defects can outnumber so few carriers.", "Each mass is that of one parabolic band with as many electrons and the same conductivity or Seebeck coefficient. Those are of the electrons alone, and count the undoped crystal's own among them.", "The values without an axis are for grains of all orientations side by side. In so low a symmetry the axes are the conductivity's principal ones, which are found anew at each doping and temperature.", "While one sign of carrier conducts, the coefficient depends on how the relaxation time changes with energy, and not on its length. The second set of values has scattering in proportion to the density of states, which in doped crystals missed measurements by more, nearly always falling short, and sometimes had the wrong sign.", "Doping only moves the Fermi level in the static crystal's bands, which is crude at 10²¹ per cm³. Phonon drag and polarons are left out, and whether the crystal can be so doped or so heated isn't calculated."], "caution": "Some of these results are doubtful; see the notes after them.", "structure": {"cell": {"a": 6.239, "b": 6.199, "c": 6.256, "beta": 113.52}, "sites": [["Rh", "4e", 0.2058, 0.0158, 0.2032], ["Sb", "4e", 0.3421, 0.6237, 0.1402], ["P", "4e", 0.1488, 0.1364, 0.8273]], "relaxed_in": "r²SCAN", "starting_structure": "a calculated one from the Alexandria database"}, "values": {"net_doping_per_cm3": [1e+18, 1e+19, 1e+20, 1e+21], "seebeck_coefficient_microvolt_per_K": {"300 K": [-571, -375, -198, -88], "600 K": [-134, -483, -311, -147], "900 K": [103, -65, -345, -183]}, "seebeck_coefficient_with_scattering_by_density_of_states_microvolt_per_K": {"300 K": [-474, -281, -117, -30], "600 K": [176, -351, -212, -81], "900 K": [221, 133, -235, -127]}, "seebeck_coefficient_by_axis_microvolt_per_K": {"best conducting": {"300 K": [-564, -367, -186, -79], "600 K": [-99, -463, -291, -137], "900 K": [163, -3, -328, -174]}, "second": {"300 K": [-557, -362, -189, -109], "600 K": [-80, -472, -304, -166], "900 K": [140, -23, -378, -197]}, "third": {"300 K": [-628, -431, -247, -85], "600 K": [-288, -537, -356, -144], "900 K": [-82, -232, -338, -183]}}, "conductivity_over_relaxation_time_1e18_per_ohm_m_s": {"300 K": [0.041, 0.4, 3.9, 32], "600 K": [0.087, 0.35, 3.4, 30], "900 K": [0.94, 0.92, 3.1, 28]}, "conductivity_over_relaxation_time_by_axis_1e18_per_ohm_m_s": {"best conducting": {"300 K": [0.068, 0.67, 6.4, 46], "600 K": [0.13, 0.52, 4.9, 41], "900 K": [1.4, 1.3, 4.1, 36]}, "second": {"300 K": [0.036, 0.35, 3.2, 26], "600 K": [0.075, 0.29, 2.7, 26], "900 K": [0.82, 0.78, 2.7, 26]}, "third": {"300 K": [0.018, 0.18, 2.0, 25], "600 K": [0.056, 0.25, 2.5, 23], "900 K": [0.61, 0.67, 2.4, 22]}}, "undoped_seebeck_coefficient_microvolt_per_K": {"300 K": 286, "600 K": 170, "900 K": 121}, "undoped_seebeck_coefficient_with_scattering_by_density_of_states_microvolt_per_K": {"300 K": 670, "600 K": 338, "900 K": 228}, "undoped_seebeck_coefficient_by_axis_microvolt_per_K": {"best conducting": {"300 K": 215, "600 K": 207, "900 K": 179}, "second": {"300 K": 333, "600 K": 216, "900 K": 157}, "third": {"300 K": 398, "600 K": 3, "900 K": -63}}, "undoped_conductivity_over_relaxation_time_1e18_per_ohm_m_s": {"300 K": 0.00019, "600 K": 0.089, "900 K": 0.95}, "undoped_conductivity_over_relaxation_time_by_axis_1e18_per_ohm_m_s": {"best conducting": {"300 K": 0.00028, "600 K": 0.14, "900 K": 1.4}, "second": {"300 K": 0.00017, "600 K": 0.08, "900 K": 0.83}, "third": {"300 K": 0.00011, "600 K": 0.052, "900 K": 0.61}}, "undoped_carriers_of_each_sign_per_cm3": {"300 K": 1600000000000000.0, "600 K": 8.8e+17, "900 K": 1.1e+19}, "fermi_level_above_the_conduction_band_bottom_eV": {"300 K": [-0.1, -0.04, 0.03, 0.15], "600 K": [-0.25, -0.15, -0.03, 0.13], "900 K": [-0.28, -0.25, -0.11, 0.09]}, "conductivity_mass_in_electron_masses": {"300 K": [0.69, 0.7, 0.72, 0.87], "600 K": [0.82, 0.82, 0.83, 0.94], "900 K": [0.93, 0.93, 0.94, 1.0]}, "seebeck_mass_in_electron_masses": {"300 K": [1.8, 1.8, 2.0, 3.1], "600 K": [2.5, 2.5, 2.6, 3.0], "900 K": [2.7, 2.7, 2.7, 2.8]}, "highest_power_factor_over_relaxation_time_1e10_W_per_m_K2_s": {"300 K": 25, "600 K": 65, "900 K": 93}, "doping_at_that_power_factor_per_cm3": {"300 K": 1e+21, "600 K": 1e+21, "900 K": 1e+21}, "seebeck_coefficient_at_that_power_factor_microvolt_per_K": {"300 K": -88, "600 K": -147, "900 K": -183}, "with_a_coefficient_of_at_least_100_microvolt_per_K": {"highest_power_factor_over_relaxation_time_1e10_W_per_m_K2_s": {"300 K": 24}, "doping_at_that_power_factor_per_cm3": {"300 K": 7e+20}, "seebeck_coefficient_at_that_power_factor_microvolt_per_K": {"300 K": -101}}, "gap_of_these_bands_eV": 0.5}, "ground_state": {"method": "r²SCAN", "program": "dft", "energy_above_hull_meV_per_atom": 0, "magnetic_order": "none"}, "notes_on_the_results": {"notes": ["The undoped crystal's own electrons and holes change the coefficient by 10 μV/K or more up to 10¹⁹ per cm³ at 600 K and up to 10²⁰ at 900 K, and the second set's often at heavier doping and lower temperature too. Those values, of which some even have their sign reversed, hang on the gap, and on giving electrons and holes the same relaxation time. r²SCAN usually makes a gap too narrow. HSE06 gives these bands a gap of 0.71 eV.", "The bands have a gap of 0.50 eV, against a gap of 0.54 eV without spin–orbit coupling.", "Within 0.3 eV of their bottom, the conduction bands have minima at the zone-boundary point k = (0.5, 0.5, −0.5) (one valley), at the zone-boundary point k = (0.5, 0, 0) (one valley, 0.02 eV higher), at the zone-boundary point k = (0.5, 0.5, −0.5) (one valley, 0.10 eV higher) and at a point near k = (0.26, 0.5, 0.19) (2 valleys, 0.21 eV higher). Here k is in the reciprocal axes of the conventional cell. Valleys with a barrier of under 15 meV between them count as one.", "The highest power factor is sought among the dopings of 10¹⁷ to 10²¹ per cm³ that give the coefficient the carriers' own sign, and leave the Fermi level within 0.5 eV of the gap. At 300, 600 and 900 K it is still rising at one of those limits. At 300 K its coefficient is under 100 μV/K in size, so the carriers' own conduction of heat would leave a poor thermoelectric.", "The remaining notes are on the crystal's structure and ground state.", "Without spin–orbit coupling, a narrow gap in r²SCAN of a compound of Sb, Te, Hg or Tl can be too wide as well as too narrow."]}, "run_times": {"this_property": ["r²SCAN+SOC single point with band energies, 5 runs (12 atoms, 96 k-points): from 24 s (bands at 60 k-points) to 45 s (bands at 147 k-points) on 16 vCPUs (AMD EPYC), summing to 3.0 min.", "BoltzTraP2, band interpolation and Boltzmann transport (12 atoms, 10 bands, 574 irreducible k-points): 8 s on 4 vCPUs (Intel Xeon).", "BoltzTraP2, band interpolation and search for valleys (12 atoms, 10 bands, 574 irreducible k-points): 5 s on 4 vCPUs (Intel Xeon).", "Together these used 48 vCPU-minutes."]}}